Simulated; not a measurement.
{"formula": "SrLa4Pt4", "space_group": "I4/m", "property": "orbital make-up of the electronic states", "method": {"name": "r²SCAN, with Löwdin's projections of the states", "program": "our DFT code", "known_error": "In our tests on 61 crystals, our DFT code and VASP agreed within 0.05 eV on a centre and 1 point on a share nine times in ten, but another choice of orbitals often changes a share by 10 to 60% of itself, and typically moves a centre by 0.1 eV, or by 0.3 for an early metal's d and 0.7 for a metal's p."}, "notes": ["Our DFT code projects the states on free atoms' orbitals, made orthogonal by Löwdin's method, and our own script averages over energy, so counts and shares are approximate.", "A shell's centre is the mean energy of the middle 80% of its filled states, over all its element's atoms, and its marks are the means around their 10% and 90% points. Its count includes its share of the bonds, so a formally empty shell has one too.", "Energies are from the Fermi level, and states are counted down to −12 eV, or −17 for La 5d. A shell may have gaps between its marks, so its centre is a mean and needn't be a level. Weight in a distant band can pull a mark far out, and the centre too.", "Densities of states are of both spins, and are converged to about 5%, except beside narrow peaks and in dips. Those at the Fermi level are averaged over about 0.1 eV, so beside a steep edge they take in its tail.", "The rest of the states lies in shells that aren't named, such as most elements' outer s, or in no orbital, as between the atoms. Most metals' empty p shells aren't projected on, so their neighbours' counts and shares take in part of that weight.", "The empty d shell of Sr is projected on for the shares, and not for the counts.", "The d shells of Sr and La are wide enough to take in part of the neighbours' states, so their weight in the filled states and at the Fermi level can be too high.", "The f shell of La is empty in the free atom, so its count is mixed in from other states, and its weight in the filled states and at the Fermi level depends much on the projection.", "These states are calculated without spin–orbit coupling, which would split Pt 5d."], "values": {"filled_shells": {"La 5d": {"electrons_per_atom": 2.1, "centre_eV": -2.73, "lower_mark_eV": -4.3, "upper_mark_eV": -0.3}, "La 4f": {"electrons_per_atom": 0.2, "centre_eV": -2.75, "lower_mark_eV": -3.8, "upper_mark_eV": -0.3}, "Pt 5d": {"electrons_per_atom": 9.0, "centre_eV": -3.53, "lower_mark_eV": -4.1, "upper_mark_eV": -3.1}}, "states_at_the_fermi_level_per_eV_per_atom": 0.65, "mean_states_per_eV_per_atom_in_ranges_from_the_fermi_level": {"−1.5 to 0 eV": 0.43, "−0.3 to 0 eV": 0.56, "0 to 0.3 eV": 0.66, "0 to 1.5 eV": 1.21}, "shares_at_the_fermi_level_percent": {"La 5d": 51, "Sr 4d": 8, "La 4f": 7, "Pt 5d": 4, "the rest": 29}, "states_at_the_fermi_level_per_eV_per_atom_of_its_element": {"Sr 4d": 0.48, "La 5d": 0.75, "La 4f": 0.097, "Pt 5d": 0.064}}, "structure": {"cell": {"a": 9.663, "c": 5.933}, "sites": [["Sr", "2a", 0, 0, 0], ["La", "8h", 0.1793, 0.3896, 0], ["Pt", "8h", 0.111, 0.6927, 0]], "relaxed_in": "r²SCAN", "starting_structure": "a calculated one from the Alexandria database"}, "ground_state": {"method": "r²SCAN", "program": "our DFT code", "energy_above_hull_meV_per_atom": 31, "magnetic_order": "none"}, "notes_on_the_results": {"notes": ["Within 1.5 eV of the Fermi level the density of states, per eV and atom and averaged over about 0.1 eV, is highest (1.94) at +1.15 eV. Within 1.5 eV of the Fermi level it is lowest (0.17) at the lower end of that range."]}, "run_times": {"this_property": ["Our DFT code, r²SCAN single point with density of states, 2 runs (9 atoms, 7×7×7 k-mesh, 13×13×13 k-mesh for the density of states): 42 to 43 s each on 16 vCPUs (AMD EPYC).", "Of these, the runs added for the analysis of the shells (methods run: r²SCAN) used 11 vCPU-minutes.", "Of these, the runs added for the analysis of the Fermi level (methods run: r²SCAN) used 11 vCPU-minutes.", "A calculation may also rest on runs that weren't added for it."]}}